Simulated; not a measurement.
{"formula": "K3NdAc2Te6", "space_group": "C2/m", "property": "effective masses", "method": {"name": "r²SCAN+rVV10 without spin–orbit coupling or phonons, as the bare bands' conductivity masses, averaged over each edge's carriers at 300 K", "program": "Our DFT code and BoltzTraP2 26.3.1", "known_error": "We have no test with 4f electrons in the core, and in our tests against HSE06 with spin–orbit coupling, r²SCAN's mean masses were 8% off for the electrons of 12 semiconductors and 13% off for the holes of nine, which were mostly too light."}, "notes": ["A carrier's mass is the harmonic mean over directions.", "The distance to the next band is the least at one k-point, among the states within 0.1 eV of the edge.", "Spin–orbit coupling on its heavy atoms can change the masses markedly.", "Real 4f levels, which are left out, can lie within the gap, and then take the place of a band edge.", "Coordinates of k are in the reciprocal axes of the conventional cell.", "The remaining notes are on the crystal's structure and ground state.", "Nd is calculated as trivalent, with its 4f electrons held in the core, so their moment and levels are left out. Its PAW file is pslibrary's, regenerated with an added f projector that was set by agreement with VASP.", "The gap in r²SCAN+rVV10 is typically 20 to 30% too narrow, by our tests.", "With spin–orbit coupling a gap in r²SCAN+rVV10 is usually too narrow, so it needn't be nearer the real one than the gap without.", "The ground state's values with spin–orbit coupling are our DFT code's without it, plus the changes that VASP finds in r²SCAN, since our DFT code can't add it with our PAW files that hold 4f electrons in the core."], "caution": "The crystal's structure or ground state is in some doubt; see the notes after the results.", "values": {"electron_mass_mₑ": 0.51, "electron_masses_by_direction_mₑ": {"along b": 0.41, "at 27° from the normal to the ab plane": 0.5, "at 5° from [10−1]": 0.7}, "electron_density_of_states_mass_mₑ": 1.1, "effective_density_of_conduction_states_at_300_K_per_cm3": 3e+19, "conduction_bottom_at": "zone-boundary point k = (1, 0, 0)", "distance_to_the_next_conduction_band_eV": 0.24, "hole_mass_mₑ": 0.81, "hole_masses_by_direction_mₑ": {"at 23° from [101]": 0.61, "along b": 0.62, "at 19° from [10−1]": 2.1}, "hole_density_of_states_mass_mₑ": 1.2, "effective_density_of_valence_states_at_300_K_per_cm3": 3.4e+19, "valence_top_at": "Γ", "distance_to_the_next_valence_band_eV": 0.0}, "structure": {"cell": {"a": 21.217, "b": 4.741, "c": 9.793, "beta": 105.79}, "sites": [["K", "2a", 0, 0, 0], ["K", "4i", 0.332, 0, 0.6657], ["Nd", "2c", 0, 0, 0.5], ["Ac", "4i", 0.3354, 0, 0.1698], ["Te", "4i", 0.1569, 0, 0.5894], ["Te", "4i", 0.1716, 0, 0.0724], ["Te", "4i", 0.4975, 0, 0.2752]], "relaxed_in": "r²SCAN+rVV10", "starting_structure": "a calculated one from the Alexandria database"}, "ground_state": {"method": "r²SCAN+rVV10", "program": "our DFT code", "energy_above_hull_meV_per_atom": 5, "magnetic_order_without_4f_moments": "none"}, "notes_on_the_results": {"notes": ["The remaining notes are on the crystal's structure and ground state.", "The ground state's band edges weren't searched for again with spin–orbit coupling, so its gap with that may be too wide."]}, "run_times": {"this_property": ["Our DFT code, r²SCAN+rVV10 single point with band energies, 6 runs (12 atoms, 24 k-points): from 23 s (bands at 40 k-points) to 2.4 min (bands at 320 k-points) on 16 vCPUs (Intel Xeon), summing to 8.2 min.", "BoltzTraP2, band interpolation and Boltzmann transport (12 atoms, 8 bands, 684 irreducible k-points): 36 s on 4 vCPUs (Intel Xeon).", "Together these used 2.2 vCPU-hours."]}}